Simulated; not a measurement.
{"formula": "Rb2Li3F5", "space_group": "Ibam", "property": "Bader charges", "method": {"name": "r²SCAN, with Bader's analysis of the density", "program": "our DFT code", "known_error": "In our tests on over 100 crystals, our DFT code's and VASP's mean charges of an element differed by 0.01 e in the median, and by about 0.3 e at most, in perchlorates, where our DFT code's match a calculation with all the electrons."}, "notes": ["A Bader charge is not an oxidation state: in a salt it's usually smaller, and in an alloy it also counts how the atoms share the space.", "Our own script averages the atoms' charges, and gives any maximum of the density on a bond between two like atoms of a non-metal or metalloid to those atoms.", "The remaining notes are on the crystal's structure and ground state.", "The gap of a halide in r²SCAN is typically 25 to 35% too narrow, by our tests."], "structure": {"cell": {"a": 7.915, "b": 15.273, "c": 5.505}, "sites": [["Rb", "8j", 0.1726, 0.3229, 0], ["Li", "4a", 0, 0, 0.25], ["Li", "8j", 0.1537, 0.5399, 0], ["F", "4b", 0.5, 0, 0.25], ["F", "8j", 0.1557, 0.9709, 0], ["F", "8j", 0.1712, 0.6604, 0]], "relaxed_in": "r²SCAN", "starting_structure": "a calculated one from the Alexandria database"}, "values": {"mean_charges_e": {"Rb": 0.89, "Li": 0.91, "F": -0.9}, "mean_basin_volumes_Å3": {"Rb": 25.5, "Li": 3.1, "F": 18.0}}, "ground_state": {"method": "r²SCAN", "program": "our DFT code", "energy_above_hull_meV_per_atom": 64, "magnetic_order": "none"}, "notes_on_the_results": {"notes": ["The basins leave out 10% of the cell, where the density is under 0.001 electrons per bohr³."]}, "run_times": {"this_property": ["Our DFT code, r²SCAN single point with Bader charges (20 atoms, 120 k-points): 25 s on 4 vCPUs (Intel Xeon)."]}}